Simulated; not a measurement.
{"material": "amorphous Ti₅₃Ta₃₆Al₁₁ oxide", "family": "amorphous high-κ oxides", "design": {"base": "Ti", "second": "Ta", "second_percent": 36, "third": "Al", "third_percent": 11, "fourth": null, "fourth_percent": 0, "nitrogen": 0}, "nominal_atomic_percent": {"Al": 3.52, "O": 68.0, "Ta": 11.52, "Ti": 16.96}, "method": "One cell of this glass, which learned potentials quenched from the melt and DFT then relaxed. One cell's values scatter about the glass's. Springs kept the hot anions from pairing. So fast a quench leaves more disorder than a real glass has, and the composition may really crystallise or unmix. VASP then calculated the cells in r²SCAN+rVV10 at one k-point, without spin. A cell counts as relaxed if no force is over 0.15 eV/Å. A learned potential proposes how the ions follow a strain or a field, and directions in which it slides are pinned. That can leave one cell's modulus a fifth too high. The moduli are Voigt's averages, an upper bound. Neighbours are counted within 1.32 times the cation's usual distance to its three nearest anions, and their means are over the cations. The mean bond length averages each kind of bond's median. The formation energy is from the elements' crystals and molecules, whose runs had their own cutoff and k-meshes, with no correction. The electrons' responses are plain r²SCAN's. The spectrum is of independent electrons on a finer mesh, with the empty bands raised by HSE06's shift. Tauc's line is fitted where α is 30,000 to 200,000 per cm, and no gap is given where it ends well below the cells' lowest transitions. The index is at 633 nm, from ε∞ in a finite field, with that spectrum's dispersion.", "check_against_measurements": {"summary": "Against measurements on dense films and bulk glasses of oxides and oxynitrides, this method's mean error, and its root-mean-square error in a change, were: density 1% low and 5% (45 cases); Young's modulus 18% low and 21% (29 cases); index 1% high and 3% (34 cases); dielectric constant κ 3% low and 37% (76 cases); Tauc gap 13% low and 23% (31 cases, and 1 with no value). Over amorphous materials of all sorts, they were 1% high and 2% for 50 bond lengths, and 1% high and 13% for 53 coordination numbers. No formation energy or thermal conductivity was compared.", "properties": {"density": {"bar": "met", "least_change_taken_as_resolved": "12%"}, "Young's modulus": {"bar": "missed, with an error in a change of 21% (23% among films), against a bar of 11% and 64% for predicting no change", "least_change_taken_as_resolved": "26%"}, "refractive index": {"bar": "missed, with an error in a change of 4.1% among films, against a bar of 3.5% and 19% for predicting no change", "least_change_taken_as_resolved": "7%"}, "dielectric constant κ": {"bar": "missed, with an error in a change of 37% (45% among films), against a bar of 15% and 90% for predicting no change", "least_change_taken_as_resolved": "57%"}, "Tauc gap": {"bar": "missed, with an error in a change of 23%, against a bar of 9% and 39% for predicting no change", "least_change_taken_as_resolved": "26%"}, "mean bond length": {"bar": "missed, with an error in a change of 2.7% among films, against a bar of 2% and 22% for predicting no change", "least_change_taken_as_resolved": "4%"}, "mean coordination number": {"bar": "missed, with an error in a change of 13% (15% among films), against a bar of 10% and 69% for predicting no change", "least_change_taken_as_resolved": "17%"}}}, "atoms_in_the_cell": {"Al": 3, "O": 66, "Ta": 11, "Ti": 17}, "density_g_per_cm3": 5.562, "youngs_modulus_gpa": 112.853, "mean_coordination": 5.516, "mean_bond_length_angstrom": 1.942, "formation_energy_ev_per_atom": -3.163, "static_dielectric_constant": 21.352, "refractive_index": 2.219, "tauc_gap_ev": 4.373, "bulk_modulus_gpa": 92.978, "shear_modulus_gpa": 43.482, "electronic_dielectric_constant": 4.687, "hse06_gap_between_levels_at_gamma_ev": 4.242, "failures": [], "structure_from_the_learned_potential": {"cubic_cell_side_angstrom": 10.577, "positions_angstrom": {"Al": [[10.369, 5.379, 7.869], [7.344, 4.582, 6.605], [5.102, 10.527, 4.059]], "O": [[6.911, 6.224, 7.377], [5.426, 0.089, 0.098], [9.059, 9.165, 7.609], [7.942, 6.344, 2.745], [10.275, 7.035, 8.417], [4.051, 4.058, 3.648], [9.441, 4.411, 3.671], [2.281, 2.646, 2.65], [7.003, 0.556, 8.233], [4.012, 9.904, 2.707], [7.753, 3.264, 5.202], [4.001, 1.365, 4.051], [10.364, 2.364, 0.474], [2.229, 7.91, 2.359], [2.947, 2.16, 6.609], [0.309, 2.623, 7.167], [1.203, 3.727, 4.872], [4.57, 1.873, 8.944], [1.184, 0.165, 2.46], [1.899, 8.395, 7.739], [3.709, 4.267, 6.0], [7.396, 8.874, 9.924], [4.357, 6.596, 1.198], [1.449, 5.067, 7.44], [4.858, 7.295, 9.22], [9.575, 1.197, 8.775], [9.614, 1.765, 5.128], [9.797, 4.299, 9.119], [4.007, 4.814, 8.663], [8.679, 4.244, 1.266], [6.067, 4.784, 2.358], [6.54, 0.234, 2.912], [8.666, 10.24, 4.46], [6.499, 8.591, 7.331], [10.022, 6.83, 0.537], [0.945, 4.646, 1.474], [2.956, 1.362, 0.604], [0.359, 10.193, 6.178], [9.228, 4.878, 6.571], [7.759, 7.862, 4.934], [9.39, 1.3, 2.752], [2.488, 8.771, 5.151], [4.266, 6.942, 6.453], [3.533, 4.303, 0.562], [5.118, 9.262, 5.398], [7.203, 2.602, 10.512], [3.236, 9.265, 0.044], [5.831, 8.358, 1.673], [10.454, 9.336, 9.91], [2.101, 6.677, 10.082], [0.034, 9.006, 3.77], [8.295, 0.421, 0.465], [6.302, 0.84, 5.41], [6.778, 3.437, 7.78], [1.578, 1.17, 4.812], [6.484, 5.315, 5.16], [10.375, 6.754, 3.257], [2.001, 0.539, 8.557], [6.894, 6.241, 10.511], [2.432, 6.044, 4.388], [7.382, 2.663, 2.837], [0.198, 7.315, 5.722], [5.177, 7.002, 4.043], [4.251, 9.994, 7.794], [1.819, 3.173, 9.424], [8.323, 8.875, 2.056]], "Ta": [[7.773, 1.373, 4.291], [1.376, 1.128, 6.858], [8.86, 10.099, 9.188], [6.804, 9.906, 1.145], [0.014, 0.307, 4.0], [1.467, 7.565, 4.06], [10.024, 3.635, 5.287], [9.962, 5.485, 1.86], [8.606, 2.311, 1.207], [6.172, 7.334, 5.711], [3.641, 0.358, 9.673]], "Ti": [[3.414, 8.504, 6.706], [6.578, 7.291, 8.993], [5.915, 10.246, 6.986], [0.007, 2.743, 9.233], [6.384, 2.214, 8.95], [4.154, 5.504, 4.657], [8.892, 8.138, 3.505], [3.723, 5.945, 10.096], [6.288, 6.431, 1.613], [2.817, 3.972, 7.676], [3.789, 8.414, 1.555], [0.158, 8.471, 7.008], [2.178, 3.314, 0.817], [0.536, 7.62, 9.939], [7.377, 4.542, 3.535], [3.012, 2.899, 4.642], [2.795, 0.895, 2.477]]}}, "structure_relaxed_by_dft": {"cubic_cell_side_angstrom": 10.557, "positions_angstrom": {"Al": [[10.357, 5.412, 7.815], [7.328, 4.599, 6.603], [5.091, 10.506, 4.038]], "O": [[6.887, 6.216, 7.378], [5.431, 0.082, 0.055], [9.039, 9.081, 7.615], [7.927, 6.338, 2.743], [10.29, 7.041, 8.437], [4.017, 3.953, 3.626], [9.397, 4.394, 3.647], [2.234, 2.592, 2.645], [7.096, 0.582, 8.207], [4.024, 9.865, 2.691], [7.732, 3.279, 5.196], [3.909, 1.302, 4.082], [10.303, 2.347, 0.418], [2.185, 7.908, 2.344], [2.715, 2.225, 6.683], [0.18, 2.835, 7.116], [1.18, 3.768, 4.82], [4.552, 1.875, 8.89], [1.219, 0.136, 2.532], [1.929, 8.37, 7.759], [3.729, 4.22, 5.971], [7.438, 8.872, 9.904], [4.339, 6.582, 1.211], [1.478, 5.133, 7.418], [4.865, 7.299, 9.21], [9.958, 1.054, 8.524], [9.55, 1.747, 5.151], [9.749, 4.389, 9.104], [4.053, 4.778, 8.651], [8.632, 4.242, 1.258], [6.028, 4.793, 2.387], [6.524, 0.251, 2.883], [8.624, 10.206, 4.446], [6.504, 8.578, 7.331], [10.017, 6.832, 0.558], [0.92, 4.608, 1.476], [2.94, 1.367, 0.568], [0.303, 10.136, 6.194], [9.18, 4.947, 6.531], [7.782, 7.814, 4.959], [9.37, 1.307, 2.746], [2.503, 8.766, 5.138], [4.277, 6.957, 6.443], [3.526, 4.261, 0.58], [5.176, 9.242, 5.374], [7.172, 2.612, 10.473], [3.205, 9.236, 0.037], [5.818, 8.359, 1.635], [10.464, 9.316, 9.913], [2.127, 6.612, 10.062], [0.035, 8.97, 3.831], [8.312, 0.456, 0.387], [6.267, 0.871, 5.396], [6.787, 3.425, 7.756], [1.466, 1.206, 4.944], [6.437, 5.299, 5.164], [10.358, 6.74, 3.272], [2.035, 0.494, 8.518], [6.871, 6.247, 10.522], [2.502, 6.029, 4.358], [7.343, 2.672, 2.824], [0.254, 7.224, 5.752], [5.196, 6.982, 3.985], [4.301, 9.964, 7.789], [1.768, 3.205, 9.386], [8.328, 8.888, 2.044]], "Ta": [[7.736, 1.381, 4.273], [1.117, 1.153, 6.974], [8.914, 10.093, 9.137], [6.826, 9.873, 1.095], [10.551, 0.294, 4.026], [1.481, 7.52, 4.07], [9.984, 3.634, 5.31], [9.927, 5.471, 1.877], [8.562, 2.315, 1.206], [6.152, 7.319, 5.698], [3.632, 0.33, 9.624]], "Ti": [[3.411, 8.507, 6.703], [6.587, 7.281, 8.986], [5.954, 10.231, 6.978], [10.542, 2.832, 9.206], [6.354, 2.208, 8.919], [4.22, 5.41, 4.575], [8.874, 8.139, 3.516], [3.754, 5.897, 10.075], [6.27, 6.448, 1.645], [2.813, 4.0, 7.638], [3.758, 8.376, 1.55], [0.203, 8.41, 7.015], [2.159, 3.287, 0.835], [0.577, 7.602, 9.967], [7.364, 4.535, 3.528], [2.912, 2.851, 4.701], [2.817, 0.87, 2.43]]}}, "run_times": ["melt and quench on the learned potential PET-MAD-S 1.6 (with VASP's single points, to correct its pressure), 6 runs (97 to 103 atoms): 8,262 to 13,838 s each on 4 vCPUs (AMD EPYC).", "r²SCAN+rVV10 relaxation in VASP, 6 runs (97 to 103 atoms): 990 to 4,121 s each on 16 vCPUs (AMD EPYC, Intel Xeon).", "r²SCAN response to a field in VASP, 4 runs (97 to 103 atoms): 1,001 to 2,909 s each on 16 vCPUs (AMD EPYC, Intel Xeon).", "r²SCAN+rVV10 force constants in VASP, 4 runs (97 to 103 atoms): 676 to 1,886 s each on 16 vCPUs (AMD EPYC, Intel Xeon).", "r²SCAN+rVV10 elastic constants in VASP, 6 runs (97 to 103 atoms): 879 to 1,834 s each on 16 vCPUs (AMD EPYC, Intel Xeon).", "HSE06 levels in VASP, 4 runs (97 to 103 atoms): 216 to 411 s each on 16 vCPUs (AMD EPYC, Intel Xeon).", "r²SCAN optical spectrum in VASP, 4 runs (97 to 103 atoms): 844 to 1,207 s each on 16 vCPUs (AMD EPYC)."]}